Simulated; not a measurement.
{"formula": "Y3RhPt2ZnIn2", "space_group": "Amm2", "property": "relaxed structure and formation energy", "method": {"name": "r²SCAN", "program": "our DFT code", "known_error": "On alloys and other crystals with few anions or none in our tests, it missed measured formation enthalpies by 0.05 eV per atom and volumes by 1.5% on average. Its competing phases and elements may have used any of our builds. Put on one zero, their energies agreed within 0.13 meV per atom in nine of ten, but about one magnetic run in fifty ended in another state."}, "notes": ["A learned potential took the relaxation's first steps, and DFT finished it. No distortion of lower symmetry was looked for, except any that an order of spins or orbitals brings, so the crystal may be unstable against one.", "The values with spin–orbit coupling rest on a further run, with no atom moved. All the others leave it out. In our tests on six compounds, our DFT code and VASP differed by 0.01 eV per atom on average in the coupling's effect on the formation energy.", "The hull is built from a list of measured and predicted phases of these elements, in the same method. Most of those were relaxed by a learned potential and then loosely by DFT, which in a few left the potential's cell as it was.", "In our tests the cohesive energies of 22 transition metals missed by 0.4 eV per atom on average, and a compound carries its elements' errors in proportion.", "The states at the Fermi level are averaged over about 0.1 eV.", "A label such as Y1 counts that element's sites, in the structure's order.", "Our list of phases has no other structure of this formula, so none was compared."], "values": {"formation_energy_eV_per_atom": -0.998, "energy_above_hull_meV_per_atom": 12, "cohesive_energy_eV_per_atom": 4.93, "band_gap_eV": 0.0, "states_at_fermi_level_per_eV_per_atom": 0.68, "unenhanced_sommerfeld_coefficient_mJ_per_K2_per_mol_of_atoms": 1.6, "density_g_per_cm3": 9.36, "volume_Å3_per_atom": 20.79, "magnetic_order": "none", "formation_energy_with_spin_orbit_eV_per_atom": -0.987, "band_gap_with_spin_orbit_eV": 0.0, "states_at_fermi_level_with_spin_orbit_per_eV_per_atom": 0.68, "dimensions_of_bonding": 3, "is_polar": true, "nearest_neighbours_Å": {"Rh–Zn": 2.6, "Rh–In": 2.74, "Pt–Zn": 2.83, "Y–Rh": 2.9, "Y–Pt": 2.95}, "neighbours": {"Y1": "4 Pt at 2.95 Å, 2 Zn at 3.07 Å, 4 In at 3.34 Å and 1 Rh at 3.40 Å", "Y2": "1 Rh at 2.90 Å, 4 Pt (2 at 2.96 and 2 at 3.02 Å), 2 Zn at 3.22 Å and 4 In (2 at 3.27 and 2 at 3.31 Å)", "Rh": "2 Zn at 2.60 Å, 4 In at 2.74 Å and 3 Y (2 at 2.90 and 1 at 3.40 Å)", "Pt": "1 Zn at 2.83 Å, 2 In at 2.87 and 2.89 Å and 6 Y (2 at 2.95, 2 at 2.96 and 2 at 3.02 Å)", "Zn": "2 Rh at 2.60 Å, 2 Pt at 2.83 Å, 6 Y (2 at 3.07 and 4 at 3.22 Å) and 2 In at 3.32 Å", "In": "2 Rh at 2.74 Å, 2 Pt at 2.87 and 2.89 Å, 1 In at 3.16 Å, 6 Y (2 at 3.27, 2 at 3.31 and 2 at 3.34 Å) and 1 Zn at 3.32 Å"}, "shortest_distances_of_other_pairs_Å": {"Y–Y": 3.79, "Rh–Rh": 3.83, "Pt–Pt": 3.83, "Zn–Zn": 3.83}, "lowest_mixture_of_other_formulas": [{"formula": "Y3RhPt2In3", "space_group": "P-62m", "share_of_atoms": 0.667, "formation_energy_eV_per_atom": -1.042, "structure_is_from": "OQMD"}, {"formula": "YPtZn", "space_group": "Pnma", "share_of_atoms": 0.222, "formation_energy_eV_per_atom": -1.04, "structure_is_by_analogy": true}, {"formula": "YRhZn", "space_group": "Pnma", "share_of_atoms": 0.111, "formation_energy_eV_per_atom": -0.753, "structure_is_from": "the Materials Project"}], "energy_above_that_mixture_meV_per_atom": 12}, "structure": {"cell": {"a": 3.829, "b": 12.943, "c": 7.55}, "sites": [["Y", "2a", 0, 0, 0], ["Y", "4d", 0, 0.198, 0.3696], ["Rh", "2a", 0, 0, 0.5499], ["Pt", "4e", 0.5, 0.1675, 0.0756], ["Zn", "2b", 0.5, 0, 0.3173], ["In", "4e", 0.5, 0.122, 0.7034]], "relaxed_in": "r²SCAN", "before_relaxation": {"source": "a calculated one from the Open Quantum Materials Database", "space_group": "Amm2", "cell": {"a": 3.866, "b": 13.026, "c": 7.583}, "sites": [["Y", "2a", 0, 0, 0], ["Y", "4d", 0, 0.198, 0.372], ["Rh", "2a", 0, 0, 0.554], ["Pt", "4e", 0.5, 0.1671, 0.0777], ["Zn", "2b", 0.5, 0, 0.3185], ["In", "4e", 0.5, 0.123, 0.705]]}}, "notes_on_the_results": {"notes": ["The formation energy is relative to hcp Y (ferromagnetic in r²SCAN, unlike the real metal; the moments lower that metal by about 40 meV per Y atom), fcc Rh, fcc Pt, hcp Zn and tetragonal In.", "No lower state came from starting with parallel spins."]}, "run_times": {"relaxation_and_ground_state": ["The learned potential PET-MAD, first guess at the structure, which DFT may not use (9 atoms): 17 s on 4 vCPUs (AMD EPYC).", "Our DFT code, r²SCAN single point, 5 runs (9 atoms): from 14 s (168 k-points, light settings) to 33 s (480 k-points) on 4 vCPUs (AMD EPYC), summing to 1.9 min.", "Our DFT code, r²SCAN relaxation (9 atoms, 224 k-points, 5 steps): 15 s on 16 vCPUs (AMD EPYC).", "Our DFT code, r²SCAN single point with band energies (9 atoms, 240 k-points, bands at 211 k-points): 14 s on 16 vCPUs (AMD EPYC).", "Our DFT code, r²SCAN single point with density of states (9 atoms, 128 k-points, 1,024-point k-mesh for the density of states): 13 s on 16 vCPUs (AMD EPYC).", "Our DFT code, r²SCAN+SOC single point with density of states (9 atoms, 128 k-points, 1,024-point k-mesh for the density of states): 41 s on 16 vCPUs (AMD EPYC).", "Together these used 31 vCPU-minutes."]}}